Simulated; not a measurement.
{"formula": "CoAuSe4", "space_group": "P2/m", "property": "electric field gradients and quadrupole couplings", "method": {"name": "r²SCAN", "program": "dft", "known_error": "These runs use's own PAW data, which differ from the ground state's."}, "notes": ["The gradients are for atoms at rest. Vzz is the tensor's principal value of largest size. A coupling is the size of eQVzz/h, for the isotope's tabulated quadrupole moment Q (Stone, IAEA, INDC(NDS)-0833, 2021). A site's number counts its element's sites in the structure's order.", "Spin–orbit coupling is left out, which can move the gradients at and beside Au. In our tests it moved some heavy elements' by next to nothing, and Bi's in Bi₂Se₃ by over half."], "caution": "Some of these results are doubtful; see the notes after them.", "values": {"sites": {"Co": {"Vzz_1e21_V_per_m2": 1.84, "asymmetry": 0.95, "isotope": "59Co", "quadrupole_coupling_size_MHz": 18.7, "highest_NQR_line_MHz": 3.61}, "Au": {"Vzz_1e21_V_per_m2": 24.1, "asymmetry": 0.29, "Vzz_axis": "at 88° to its shortest bond (to Se)", "isotope": "197Au", "quadrupole_coupling_size_MHz": 319, "highest_NQR_line_MHz": 162}, "Se1": {"Vzz_1e21_V_per_m2": -18.9, "asymmetry": 0.25}, "Se2": {"Vzz_1e21_V_per_m2": 35.3, "asymmetry": 0.3}}}, "structure": {"cell": {"a": 4.844, "b": 3.638, "c": 7.127, "beta": 91.76}, "sites": [["Co", "1a", 0, 0, 0], ["Au", "1f", 0, 0.5, 0.5], ["Se", "2m", 0.2069, 0, 0.3082], ["Se", "2n", 0.2902, 0.5, 0.901]], "relaxed_in": "r²SCAN", "starting_structure": "a calculated one from the Alexandria database"}, "ground_state": {"method": "r²SCAN", "program": "dft", "energy_above_hull_meV_per_atom": 0, "magnetic_order": "none"}, "notes_on_the_results": {"notes": ["By Löwdin's projections in the DFT code, Au's d orbitals hold 9.46 electrons, and dxy + dx²−y² − (dxz + dyz)/2 − dz² is −0.35, with z along the axis of Vzz. These counts move charge from anions to cations, so they compare only between sites with like neighbours, and to about 0.03 electron. A positive imbalance makes Vzz more positive, but uneven p orbitals, which aren't counted, often outweigh it.", "The gradient at Au is less sure than the known error says. Those of linear gold(I) were 11 to 38% too small, and those of square-planar gold(III) up to 1.9 mm/s off, most of all where the measured one is near zero.", "At Co, Se1 and Se2, a coarser mesh of k-points may change the gradient by up to a quarter, or by 0.04 × 10²¹ V/m² where it is small.", "Where the asymmetry is near 1, Vzz's sign and axis say little.", "The remaining notes are on the crystal's structure and ground state.", "The ground state's bands, in r²SCAN, touch or overlap only slightly, and that functional can close a real gap."]}, "run_times": {"this_property": ["r²SCAN single point with electric field gradients (6 atoms, 2,992 k-points): 72 s on 16 vCPUs (Intel Xeon).", "r²SCAN single point with electric field gradients on a coarser k-mesh as a check (6 atoms, 1,512 k-points): 62 s on 4 vCPUs (Intel Xeon).", "r²SCAN single point (6 atoms, 700 k-points): 42 s on 4 vCPUs (AMD EPYC).", "Together these used 26 vCPU-minutes."]}}